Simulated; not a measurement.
{"material": "amorphous Ta₅₂Ba₁₉Ti₁₇W₁₂ oxide", "nominal_atomic_percent": {"Ba": 5.96, "O": 68.65, "Ta": 16.3, "Ti": 5.33, "W": 3.76}, "how_its_cells_were_made": "The learned potential PET-MAD-S 1.6 cooled 6 melts of about 98 atoms (starting temperature 4000 to 4400 K) at 88 to 98 K/ps, with its pressure corrected to DFT's, to 45% of their starting temperature, and then to 300 K in a few ps. VASP, in r²SCAN+rVV10 without spin, then relaxed each glass's atoms and volume at 0 K. Springs kept the hot anions from pairing. So fast a quench leaves more disorder than a real glass has, and the composition may really crystallise or unmix.", "cell": "Number 4 of 6. One cell's values scatter about the glass's.", "atoms_in_the_cell": {"Ba": 6, "O": 68, "Ta": 16, "Ti": 5, "W": 4}, "structure": {"method": "A learned potential's quench, last relaxed in r²SCAN+rVV10 by our DFT code.", "cubic_cell_side_angstrom": 11.375, "positions_angstrom": {"Ba": [[0.33, 7.76, 3.59], [7.82, 2.13, 2.71], [9.53, 1.54, 7.09], [4.54, 0.36, 9.29], [4.58, 10.25, 5.22], [9.68, 9.27, 0.35]], "O": [[9.54, 5.25, 10.38], [2.03, 3.2, 0.83], [0.96, 0.95, 2.14], [6.68, 1.97, 10.96], [9.24, 4.31, 6.49], [10.3, 2.12, 2.85], [4.77, 6.76, 8.3], [3.69, 7.56, 1.65], [6.91, 2.68, 7.36], [5.26, 2.63, 1.86], [5.98, 4.87, 10.09], [3.15, 8.16, 6.58], [1.26, 6.02, 7.79], [4.4, 5.12, 0.65], [8.25, 7.05, 11.04], [5.65, 1.51, 4.37], [11.27, 2.04, 10.99], [10.85, 5.73, 5.19], [10.14, 6.41, 8.1], [7.39, 4.33, 0.95], [2.19, 5.94, 3.29], [3.13, 5.6, 5.7], [2.42, 2.86, 8.27], [7.54, 5.47, 8.08], [10.33, 3.97, 0.85], [3.46, 0.48, 2.95], [5.53, 4.98, 6.45], [5.4, 7.7, 11.05], [5.68, 9.72, 7.57], [0.48, 10.24, 10.34], [9.44, 0.28, 4.5], [0.52, 10.49, 3.74], [3.76, 4.06, 3.35], [8.21, 8.35, 8.72], [1.05, 9.31, 1.31], [1.07, 3.87, 6.11], [0.63, 0.9, 7.93], [7.54, 3.88, 4.87], [10.89, 3.66, 8.34], [0.85, 4.52, 10.34], [9.44, 9.37, 3.01], [5.47, 6.15, 3.23], [5.93, 10.28, 0.16], [3.37, 9.97, 0.84], [8.71, 0.42, 0.66], [2.77, 9.31, 3.62], [5.41, 7.53, 5.37], [2.11, 1.18, 10.21], [3.24, 0.59, 6.8], [9.18, 4.88, 2.9], [5.78, 8.88, 2.51], [0.46, 1.42, 5.39], [0.91, 3.67, 3.18], [7.26, 11.27, 9.24], [3.16, 4.99, 9.63], [7.85, 7.0, 2.2], [9.85, 0.31, 9.47], [10.12, 8.84, 5.55], [8.26, 10.6, 6.53], [2.85, 7.2, 10.54], [8.01, 6.57, 4.88], [3.02, 9.71, 9.65], [4.25, 2.79, 10.54], [7.27, 9.18, 4.56], [10.44, 6.82, 1.38], [0.49, 7.65, 10.23], [2.92, 2.55, 4.97], [8.87, 2.68, 9.79]], "Ta": [[11.08, 5.03, 7.02], [6.82, 7.44, 3.63], [1.46, 6.13, 9.63], [2.1, 4.31, 4.47], [7.4, 9.9, 8.01], [4.64, 6.14, 10.11], [5.88, 3.51, 0.2], [8.62, 6.51, 9.18], [2.45, 3.03, 10.3], [1.88, 9.01, 10.84], [2.03, 10.51, 2.5], [4.26, 2.11, 3.42], [0.29, 2.73, 1.56], [1.93, 1.84, 6.77], [3.87, 5.87, 2.32], [9.07, 5.71, 1.01]], "Ti": [[10.34, 3.55, 10.19], [9.1, 5.14, 4.62], [8.29, 1.0, 10.46], [0.3, 0.54, 9.7], [11.2, 0.82, 3.85]], "W": [[9.01, 9.84, 4.67], [4.98, 9.02, 0.9], [4.22, 6.81, 6.49], [7.13, 4.24, 6.65]]}}, "density": {"method": "The volume that VASP's r²SCAN+rVV10 gave after the learned potential's quench.", "known_error": "It was 4% from the measured density (root mean square) in 45 oxide glasses and dense films.", "g_per_cm3": 6.52}, "thermal_conductivity": {"method": "Calculated by the harmonic theory of Allen and Feldman, in r²SCAN+rVV10 without spin, by our plane-wave PAW DFT code. That relaxed the cell's atoms again at its volume, to 0.003 eV/Å, and found its force constants by perturbation theory, at 500 eV and Γ. They were interpolated to 4×4×4 wavevectors, with the long-ranged forces of the Born charges. A mode's diffusivity sums its couplings to the others by the heat flux, and we gave that sum's delta function a Gaussian's standard deviation of 1 meV, which is four spacings of the lower half of the modes. The modes have Bose–Einstein statistics, and the structure is frozen at every temperature. Anharmonicity, the long free paths of sound waves, any electrons' heat and a film's interfaces are left out.", "known_error": "It usually reads low, and it failed its check on films. For about 55 bulk oxide glasses at room temperature, it gave a median 0.8 of the measured value, and 0.65 to 1.1 for eight in ten. About a quarter of those were measured as diffusivities, which we multiplied by our own heat capacities. For 19 oxide and nitride films the median was 0.8 too, but that range was 0.5 to 1.6, and it predicted the changes between one laboratory's films no better than assuming none. In–Zn and In–Ga–Zn oxides read 0.45 to 0.75, and no oxide of Hf or Zr could be checked. Other temperatures are nearly unchecked, and the cold values can be much lower still, as Si₃N₄'s was at 100 K.", "at_300_k_w_per_m_k": 0.588, "along_x_y_and_z_at_300_k_w_per_m_k": [0.579, 0.538, 0.647], "by_temperature_w_per_m_k": {"100 K": 0.328, "150 K": 0.427, "200 K": 0.497, "250 K": 0.549, "300 K": 0.588, "400 K": 0.64, "500 K": 0.671, "600 K": 0.69}}, "dielectric_response": {"method": "Perturbation theory in r²SCAN+rVV10 by our DFT code, on a shifted 2×2×2 mesh, with the ions' part from the harmonic modes at Γ. One soft mode can dominate that part in a cell.", "known_error": "These weren't themselves checked against measurements. In 356 oxide cells both constants were a median 2% above those of a method in VASP, whose static constant erred by about 25% against measured oxides. That one was 1.6 to 1.8 times too high for five of nine films with much La or Zr, and only 0.4 to 0.6 of the four highest measured constants, those of Nb₂O₅, SrTa₂O₆, LaLuO₃ and a bismuth borate.", "electronic_dielectric_constant": 3.97, "static_dielectric_constant": 14.9, "mean_born_charges_e": {"Ba": 2.9, "O": -2.29, "Ta": 5.88, "Ti": 4.6, "W": 5.28}}, "run_times": ["r²SCAN+rVV10 relaxation, perturbation theory with a field and Allen–Feldman sums in our DFT code (99 atoms): 668 s on 16 vCPUs (AMD EPYC)."]}